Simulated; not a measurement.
{"material": "amorphous Si₅₉P₂₁Al₂₀ oxide", "family": "silicate glasses and oxynitrides", "design": {"base": "Si", "second": "Al", "second_percent": 20, "third": "P", "third_percent": 21, "fourth": null, "fourth_percent": 0, "nitrogen": 0}, "nominal_atomic_percent": {"Al": 6.66, "O": 66.72, "P": 6.99, "Si": 19.63}, "method": "One cell of this glass, which learned potentials quenched from the melt and DFT then relaxed. One cell's values scatter about the glass's. Springs kept the hot anions from pairing. So fast a quench leaves more disorder than a real glass has, and the composition may really crystallise or unmix. VASP then calculated the cells in r²SCAN+rVV10 at one k-point, without spin. A cell counts as relaxed if no force is over 0.15 eV/Å. A learned potential proposes how the ions follow a strain or a field, and directions in which it slides are pinned. That can leave one cell's modulus a fifth too high. The moduli are Voigt's averages, an upper bound. Neighbours are counted within 1.32 times the cation's usual distance to its three nearest anions, and their means are over the cations. The mean bond length averages each kind of bond's median. The formation energy is from the elements' crystals and molecules, whose runs had their own cutoff and k-meshes, with no correction. The electrons' responses are plain r²SCAN's. The spectrum is of independent electrons on a finer mesh, with the empty bands raised by HSE06's shift. Tauc's line is fitted where α is 30,000 to 200,000 per cm, and no gap is given where it ends well below the cells' lowest transitions. The index is at 633 nm, from ε∞ in a finite field, with that spectrum's dispersion.", "check_against_measurements": {"summary": "Against measurements on dense films and bulk glasses of oxides and oxynitrides, this method's mean error, and its root-mean-square error in a change, were: density 1% low and 5% (45 cases); Young's modulus 18% low and 21% (29 cases); index 1% high and 3% (34 cases); dielectric constant κ 3% low and 37% (76 cases); Tauc gap 13% low and 23% (31 cases, and 1 with no value). Over amorphous materials of all sorts, they were 1% high and 2% for 50 bond lengths, and 1% high and 13% for 53 coordination numbers. No formation energy or thermal conductivity was compared.", "properties": {"density": {"bar": "met", "least_change_taken_as_resolved": "12%"}, "Young's modulus": {"bar": "missed, with an error in a change of 21% (23% among films), against a bar of 11% and 64% for predicting no change", "least_change_taken_as_resolved": "26%"}, "refractive index": {"bar": "missed, with an error in a change of 4.1% among films, against a bar of 3.5% and 19% for predicting no change", "least_change_taken_as_resolved": "7%"}, "dielectric constant κ": {"bar": "missed, with an error in a change of 37% (45% among films), against a bar of 15% and 90% for predicting no change", "least_change_taken_as_resolved": "45%"}, "Tauc gap": {"bar": "missed, with an error in a change of 23%, against a bar of 9% and 39% for predicting no change", "least_change_taken_as_resolved": "26%"}, "mean bond length": {"bar": "missed, with an error in a change of 2.7% among films, against a bar of 2% and 22% for predicting no change", "least_change_taken_as_resolved": "4%"}, "mean coordination number": {"bar": "missed, with an error in a change of 13% (15% among films), against a bar of 10% and 69% for predicting no change", "least_change_taken_as_resolved": "17%"}}}, "doubts": [], "atoms_in_the_cell": {"Al": 7, "O": 68, "P": 7, "Si": 20}, "density_g_per_cm3": 2.225, "youngs_modulus_gpa": 62.686, "mean_coordination": 4.0, "mean_bond_length_angstrom": 1.62, "formation_energy_ev_per_atom": -2.866, "static_dielectric_constant": 3.956, "refractive_index": 1.465, "tauc_gap_ev": 7.602, "bulk_modulus_gpa": 36.635, "shear_modulus_gpa": 25.801, "electronic_dielectric_constant": 2.123, "hse06_gap_between_levels_at_gamma_ev": 6.43, "failures": [], "structure_from_the_learned_potential": {"cubic_cell_side_angstrom": 11.54, "positions_angstrom": {"Al": [[3.734, 4.056, 1.432], [6.856, 2.957, 6.651], [10.785, 4.634, 3.005], [2.197, 8.201, 5.906], [8.654, 4.237, 8.918], [9.529, 9.696, 2.116], [6.727, 0.782, 11.37]], "O": [[10.807, 8.684, 2.758], [0.09, 10.626, 0.108], [8.574, 2.997, 7.542], [9.327, 8.033, 7.179], [6.889, 7.345, 3.393], [2.145, 9.162, 0.59], [0.991, 11.12, 2.453], [3.369, 11.369, 1.456], [4.999, 0.796, 10.866], [7.064, 4.146, 5.422], [10.438, 4.309, 1.352], [2.069, 11.343, 8.823], [0.232, 1.489, 0.92], [0.885, 8.181, 4.637], [6.981, 4.64, 9.433], [3.258, 10.678, 3.848], [3.654, 2.48, 0.596], [5.585, 3.49, 7.768], [7.658, 9.721, 9.795], [9.308, 6.331, 0.208], [0.041, 6.812, 8.082], [10.292, 0.984, 6.623], [2.388, 1.601, 3.418], [11.438, 6.307, 3.28], [2.051, 3.361, 5.409], [4.048, 1.119, 7.58], [1.113, 9.151, 9.656], [9.277, 4.822, 3.873], [2.222, 6.351, 9.504], [2.877, 4.079, 2.905], [4.487, 9.754, 11.027], [5.837, 9.632, 3.982], [3.707, 8.493, 5.141], [11.155, 10.548, 8.103], [6.394, 1.332, 6.367], [9.927, 9.993, 5.79], [9.45, 3.997, 10.415], [8.117, 9.585, 3.091], [8.561, 10.976, 7.749], [4.424, 8.687, 1.594], [5.495, 4.13, 1.698], [7.76, 8.725, 5.383], [9.09, 8.977, 0.434], [9.228, 5.63, 8.113], [2.311, 6.756, 6.811], [5.237, 3.131, 10.277], [9.715, 7.808, 9.647], [10.129, 11.294, 1.913], [7.209, 10.839, 0.618], [1.527, 1.991, 7.576], [4.464, 7.141, 10.796], [9.968, 7.646, 4.821], [6.005, 10.988, 8.182], [7.397, 3.143, 3.02], [3.029, 2.019, 9.778], [1.453, 4.536, 7.8], [8.974, 2.51, 5.031], [1.716, 9.451, 7.009], [6.666, 8.219, 0.141], [11.447, 7.969, 0.086], [7.797, 4.441, 0.903], [3.233, 5.056, 0.105], [4.484, 5.19, 9.198], [4.752, 10.814, 5.935], [0.354, 3.435, 3.515], [6.841, 2.143, 0.882], [11.082, 3.407, 6.523], [7.566, 0.821, 9.844]], "P": [[6.851, 3.47, 1.62], [4.169, 2.049, 10.804], [11.27, 7.692, 3.814], [11.524, 0.119, 1.335], [7.073, 8.72, 3.819], [5.59, 4.145, 9.122], [9.241, 8.612, 5.784]], "Si": [[1.167, 10.093, 8.336], [10.012, 11.045, 7.122], [7.44, 11.069, 8.899], [2.502, 0.127, 2.831], [1.898, 3.149, 3.772], [0.84, 9.239, 11.231], [1.167, 3.348, 6.757], [8.18, 3.784, 4.33], [10.008, 6.977, 8.289], [9.927, 7.678, 11.228], [5.066, 8.326, 0.112], [1.534, 6.131, 8.033], [4.356, 9.862, 4.719], [9.333, 4.69, 0.31], [7.58, 9.507, 11.378], [2.67, 1.205, 8.368], [9.768, 2.494, 6.426], [5.328, 0.313, 6.989], [3.513, 5.925, 10.363], [3.557, 9.895, 0.842]]}}, "structure_relaxed_by_dft": {"cubic_cell_side_angstrom": 11.533, "positions_angstrom": {"Al": [[3.71, 4.062, 1.437], [6.843, 2.952, 6.656], [10.761, 4.648, 3.019], [2.183, 8.184, 5.87], [8.633, 4.222, 8.924], [9.521, 9.705, 2.102], [6.755, 0.801, 11.399]], "O": [[10.792, 8.688, 2.747], [0.092, 10.612, 0.096], [8.555, 2.982, 7.55], [9.325, 8.02, 7.17], [6.912, 7.323, 3.35], [2.162, 9.159, 0.546], [1.003, 11.087, 2.435], [3.379, 11.358, 1.448], [5.026, 0.805, 10.911], [7.054, 4.174, 5.46], [10.393, 4.281, 1.382], [2.08, 11.297, 8.803], [0.28, 1.474, 0.915], [0.898, 8.175, 4.594], [6.96, 4.632, 9.434], [3.289, 10.691, 3.848], [3.627, 2.486, 0.597], [5.576, 3.449, 7.795], [7.672, 9.746, 9.788], [9.31, 6.326, 0.224], [0.029, 6.787, 8.063], [10.272, 0.987, 6.575], [2.354, 1.592, 3.422], [11.425, 6.315, 3.251], [2.037, 3.334, 5.426], [4.015, 1.106, 7.52], [1.077, 9.126, 9.625], [9.267, 4.87, 3.901], [2.226, 6.372, 9.483], [2.862, 4.071, 2.918], [4.511, 9.755, 10.997], [5.843, 9.585, 3.967], [3.7, 8.475, 5.119], [11.138, 10.559, 8.081], [6.385, 1.335, 6.343], [9.898, 9.983, 5.783], [9.421, 3.984, 10.424], [8.125, 9.564, 3.09], [8.544, 11.002, 7.74], [4.433, 8.678, 1.572], [5.469, 4.121, 1.7], [7.761, 8.683, 5.363], [9.1, 8.973, 0.433], [9.197, 5.617, 8.116], [2.288, 6.735, 6.774], [5.221, 3.131, 10.294], [9.709, 7.797, 9.643], [10.14, 11.298, 1.899], [7.239, 10.84, 0.634], [1.511, 1.982, 7.607], [4.482, 7.137, 10.765], [9.991, 7.649, 4.821], [5.993, 11.032, 8.208], [7.371, 3.213, 3.042], [3.059, 1.96, 9.778], [1.467, 4.525, 7.817], [8.961, 2.548, 5.026], [1.679, 9.421, 6.975], [6.686, 8.217, 0.125], [11.452, 7.952, 0.092], [7.762, 4.471, 0.908], [3.228, 5.066, 0.105], [4.466, 5.165, 9.191], [4.799, 10.76, 5.938], [0.334, 3.451, 3.546], [6.864, 2.16, 0.919], [11.068, 3.411, 6.549], [7.578, 0.854, 9.862]], "P": [[6.837, 3.495, 1.634], [4.175, 2.035, 10.821], [11.267, 7.695, 3.79], [0.003, 0.109, 1.321], [7.082, 8.69, 3.799], [5.575, 4.128, 9.131], [9.237, 8.592, 5.779]], "Si": [[1.148, 10.071, 8.308], [9.991, 11.049, 7.101], [7.439, 11.101, 8.906], [2.507, 0.123, 2.825], [1.878, 3.142, 3.786], [0.84, 9.223, 11.204], [1.161, 3.335, 6.781], [8.163, 3.836, 4.352], [9.992, 6.961, 8.285], [9.93, 7.668, 11.224], [5.085, 8.322, 0.09], [1.531, 6.126, 8.018], [4.369, 9.839, 4.71], [9.31, 4.687, 0.325], [7.597, 9.512, 11.368], [2.666, 1.177, 8.361], [9.752, 2.502, 6.424], [5.323, 0.313, 6.974], [3.509, 5.932, 10.349], [3.571, 9.891, 0.816]]}}, "run_times": ["melt and quench on the learned potential PET-MAD-S 1.6 (with VASP's single points, to correct its pressure), 6 runs (102 to 103 atoms): 6,797 to 8,279 s each on 4 vCPUs (AMD EPYC).", "r²SCAN+rVV10 relaxation in VASP, 6 runs (102 to 103 atoms): 460 to 2,271 s each on 16 vCPUs (AMD EPYC).", "r²SCAN response to a field in VASP, 4 runs (102 atoms): 757 to 1,692 s each on 16 vCPUs (AMD EPYC, Intel Xeon).", "r²SCAN response to a field in VASP (again, by damped steps, as the Born charges had missed their sum rule), 3 runs (102 atoms): 1,969 to 2,208 s each on 16 vCPUs (AMD EPYC).", "r²SCAN+rVV10 force constants in VASP, 4 runs (102 atoms): 463 to 754 s each on 16 vCPUs (AMD EPYC, Intel Xeon).", "r²SCAN+rVV10 elastic constants in VASP, 5 runs (102 to 103 atoms): 759 to 1,097 s each on 16 vCPUs (AMD EPYC, Intel Xeon).", "HSE06 levels in VASP, 4 runs (102 atoms): 122 to 173 s each on 16 vCPUs (AMD EPYC).", "r²SCAN optical spectrum in VASP, 4 runs (102 atoms): 389 to 871 s each on 16 vCPUs (AMD EPYC, Intel Xeon).", "r²SCAN response to a field in VASP (again, by damped steps, as the Born charges had missed their sum rule), with no result: 2,477 s on 16 vCPUs (AMD EPYC).", "r²SCAN+rVV10 elastic constants in VASP, with no result: 684 s on 16 vCPUs (Intel Xeon)."]}